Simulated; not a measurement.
{"formula": "CeFe4Sb12", "space_group": "Im-3", "property": "relaxed structure and formation energy", "method": {"name": "r²SCAN", "program": "dft", "known_error": "On magnetic metals in our tests, it missed measured formation enthalpies by 0.08 eV per atom and volumes by 2% on average. Its competing phases and elements may have used any of our builds. Put on one zero, their energies agreed within 0.13 meV per atom in nine of ten, but about one magnetic run in fifty ended in another state."}, "notes": ["A learned potential took the relaxation's first steps, and DFT finished it. No distortion of lower symmetry was looked for, except any that an order of spins or orbitals brings, so the crystal may be unstable against one.", "The values with spin–orbit coupling rest on a further run, with no atom moved and the spins started along c. All the others leave it out.", "The hull is built from a list of measured and predicted phases of these elements, in the same method. Most of those were relaxed by a learned potential and then loosely by DFT, which in a few left the potential's cell as it was.", "In our tests the cohesive energies of 22 transition metals missed by 0.4 eV per atom on average, and a compound carries its elements' errors in proportion.", "The states at the Fermi level are averaged over about 0.1 eV.", "Our list of phases has no other structure of this formula, so none was compared.", "r²SCAN leaves the 4f electron of trivalent Ce at the Fermi level, which can make an insulator a metal. A partly filled 4f shell has several states in r²SCAN, and a calculation can end in one that is up to 0.1 eV per atom above the lowest. r²SCAN puts the magnetic metals Cr, Fe and Co too low in energy beside many of their compounds, so one that has been made can seem unstable, most of all where that element is among its competing phases. In our tests, the formation energies of CoSb, Co₂P, Zr₂Co, HfCo₂, FeGe, FeSi and Cr₃Si lay about 0.1 to 0.2 eV per atom above measured ones, but those of Pt's alloys with Cr or Fe (CrPt₃, FePt, FePt₃ and Fe₃Pt) lay about as far below.", "r²SCAN can give a metal moments that are too large, or that the real one lacks, and can choose the wrong order.", "The moment on Ce is the spin alone, without the orbital moment, which opposes the spin and is usually larger."], "caution": "Some of these results are doubtful; see the notes after them.", "values": {"formation_energy_eV_per_atom": -0.122, "energy_above_hull_meV_per_atom": 47, "cohesive_energy_eV_per_atom": 3.25, "band_gap_eV": 0.0, "states_at_fermi_level_per_eV_per_atom": 0.22, "unenhanced_sommerfeld_coefficient_mJ_per_K2_per_mol_of_atoms": 0.52, "density_g_per_cm3": 7.95, "volume_Å3_per_atom": 22.43, "magnetic_order": "ferrimagnetic", "kind_of_order_is_decided_in_this_method": true, "net_moment_μB_per_formula_unit": 0.0, "formation_energy_with_spin_orbit_eV_per_atom": -0.119, "band_gap_with_spin_orbit_eV": 0.0, "states_at_fermi_level_with_spin_orbit_per_eV_per_atom": 0.23, "dimensions_of_bonding": 3, "is_polar": false, "nearest_neighbours_Å": {"Fe–Sb": 2.55, "Ce–Sb": 3.4}, "neighbours": {"Ce": "12 Sb at 3.40 Å [distorted icosahedron]", "Fe": "6 Sb at 2.55 Å [octahedron, angles 85 to 95°]", "Sb": "2 Fe at 2.55 Å (128° apart), 2 Sb at 2.96 and 3.00 Å and 1 Ce at 3.40 Å"}, "shortest_distances_of_other_pairs_Å": {"Ce–Fe": 3.96}, "lowest_mixture_of_other_formulas": [{"formula": "Sb", "share_of_atoms": 0.559}, {"formula": "Fe", "share_of_atoms": 0.235}, {"formula": "Ce2Sb5", "space_group": "P2_1/m", "share_of_atoms": 0.206, "formation_energy_eV_per_atom": -0.822, "structure_is_by_analogy": true}], "energy_above_that_mixture_meV_per_atom": 47}, "measured": ["The measured thermal conductivity of the lattice is 1.9 W/(m K) (quoted by Toberer et al., Journal of Materials Chemistry, 2011).", "Measured: Sommerfeld coefficient 3.75 mJ/(K²·mol of atoms) (filled skutterudite)."], "structure": {"cell": {"a": 9.136}, "sites": [["Ce", "2a", 0, 0, 0], ["Fe", "8c", 0.25, 0.25, 0.25], ["Sb", "24g", 0, 0.1617, 0.3356]], "relaxed_in": "r²SCAN", "before_relaxation": {"source": "a calculated one from the Materials Project", "space_group": "Im-3", "cell": {"a": 9.156}, "sites": [["Ce", "2a", 0, 0, 0], ["Fe", "8c", 0.25, 0.25, 0.25], ["Sb", "24g", 0, 0.1631, 0.3337]]}}, "notes_on_the_results": {"notes": ["The formation energy is relative to fcc Ce, ferromagnetic bcc Fe and rhombohedral Sb.", "The relaxed crystal is itself among the listed phases, one from the Materials Project, and the Materials Project or the COD lists a sample in its space group.", "In its magnetic order, a distortion shifts atoms by up to 0.02 Å, which is averaged out in the structure that is given."]}, "run_times": {"relaxation_and_ground_state": ["r²SCAN single point, 4 runs (17 atoms, spin-polarised): from 54 s (3×3×3 k-mesh) to 2.7 min (108 k-points, light settings) on 4 vCPUs (AMD EPYC), summing to 6.3 min.", "r²SCAN single point, 11 runs (spin-polarised): from 47 s (17 atoms, 5×5×5 k-mesh, light settings) to 22 min (34 atoms, 54 k-points, light settings) on 16 vCPUs (AMD EPYC), summing to 61 min.", "r²SCAN single point (34 atoms, 128 k-points, spin-polarised): 24 min on 32 vCPUs (Intel Xeon).", "r²SCAN relaxation, 3 runs (spin-polarised): from 2.2 min (17 atoms, 5×5×5 k-mesh, 6 steps) to 14 min (34 atoms, 54 k-points, 5 steps) on 16 vCPUs (AMD EPYC), summing to 25 min.", "r²SCAN single point (17 atoms, 5×5×5 k-mesh, light settings): 13 s on 4 vCPUs (AMD EPYC).", "r²SCAN single point, 3 runs (spin-polarised): from 17 s (17 atoms, 5×5×5 k-mesh, light settings) to 92 s (17 atoms, 256 k-points) on 16 vCPUs (AMD EPYC), summing to 2.4 min.", "r²SCAN relaxation (17 atoms, 5×5×5 k-mesh, spin-polarised, 8 steps): 2.2 min on 16 vCPUs (AMD EPYC).", "r²SCAN single point with band energies, 2 runs (17 atoms, 256 k-points, spin-polarised): 6.2 min (bands at 171 k-points) and 6.2 min (bands at 20 k-points) on 16 vCPUs (AMD EPYC).", "r²SCAN single point with density of states (17 atoms, 60 k-points, 480-point k-mesh for the density of states, spin-polarised): 2.8 min on 16 vCPUs (AMD EPYC).", "r²SCAN+SOC single point with density of states (17 atoms, 60 k-points, 480-point k-mesh for the density of states): 31 min on 16 vCPUs (AMD EPYC).", "Together these used 50 vCPU-hours."]}}